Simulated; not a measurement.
{"formula": "HfSiO4", "space_group": "I4_1/amd", "property": "core-level shift in X-ray photoemission", "of": {"line": "Hf 4f", "reference": "hafnium, in space group 194"}, "method": {"name": "r²SCAN without spin–orbit coupling, with a core electron taken out of one atom in a supercell of 48 atoms, and the valence electrons relaxed (ΔSCF). Our own script subtracts the reference crystal's result", "program": "VASP 6.6.1, with our DFT code and pydefect 0.10.1 for a charged supercell's images", "known_error": "In our tests on 16 lines of oxides with a gap, 11 shifts were 0.4 to 1.5 eV above the measured ones, by 1.1 on average, and the others, which were Ti's and those of the narrow-gap Bi₂O₂Se, were up to 0.8 below them."}, "notes": ["The hole leaves the supercell charged. The screening part includes a correction of +0.70 eV for its periodic images, with the electrons' permittivity of 3.6 to 3.8 that our DFT code gives in r²SCAN.", "Counted from the valence band's top, as the known error's measurements of such crystals are too, a shift tells as much of that top as of the atom's charge. Counted from the Fermi level, as most spectra are, the line would lie higher by up to that top's real distance from the conduction band. The top is r²SCAN's, whose error differs between kinds of state, so a small shift between two crystals with unlike tops may be the functional's.", "A positive shift is a higher binding energy than the reference's. The initial-state part is from the level's depth in the ground state, and the screening part is positive where the hole is screened less well than in the reference. Satellites, vibrations and surfaces are left out.", "The level's depth is from the crystal's own cell, and the screening part from two runs of the supercell with the same settings, with the hole and without. There the hole's atom is a species of its own, and the others may have softer PAW files.", "The reference was calculated at its measured structure.", "The remaining notes are on the crystal's structure and ground state.", "The gap in r²SCAN is typically 20 to 30% too narrow, by our tests."], "structure": {"origin_choice": 2, "cell": {"a": 6.582, "c": 5.971}, "sites": [["Hf", "4a", 0, 0.75, 0.125], ["Si", "4b", 0, 0.25, 0.375], ["O", "16h", 0, 0.0654, 0.1949]], "relaxed_in": "r²SCAN", "starting_structure": "a measured one from the Crystallography Open Database"}, "values": {"binding_energy_from_the_valence_band_top_eV": 14.7, "binding_energy_shift_eV": 0.5, "initial_state_part_eV": -1.66, "screening_part_eV": 2.15, "counted_from": "the valence band's top", "reference_counted_from": "the Fermi level"}, "ground_state": {"method": "r²SCAN", "program": "our DFT code", "energy_above_hull_meV_per_atom": 0, "magnetic_order": "none"}, "run_times": {"this_property": ["Our DFT code, r²SCAN DFPT permittivity and Born charges with their ground state (12 atoms, 4×4×4 k-mesh, 4×4×4 k-mesh for the density and further k-points of its own for the field's response): 12 s on 4 vCPUs (AMD EPYC).", "pydefect, image-charge correction: 3 s on 4 vCPUs (Intel Xeon).", "Its runs, timed or not, include those on its reference."]}}